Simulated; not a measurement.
{"formula": "FeAsP", "space_group": "Pmn2_1", "property": "electric field gradients and quadrupole couplings", "method": {"name": "r²SCAN", "program": "dft", "known_error": "In our tests on 74 crystals, 83 quadrupole couplings of various elements lay typically 10% from the measured ones, and within 25% four times in five, though small ones can be far off."}, "notes": ["The gradients are for atoms at rest. Vzz is the tensor's principal value of largest size. A coupling is the size of eQVzz/h, for the isotope's tabulated quadrupole moment Q (Stone, IAEA, INDC(NDS)-0833, 2021).", "The remaining notes are on the crystal's structure and ground state.", "r²SCAN puts the magnetic metals Cr, Fe and Co too low in energy beside many of their compounds, so one that has been made can seem unstable, most of all where that element is among its competing phases."], "caution": "Some of these results are doubtful; see the notes after them.", "values": {"sites": {"Fe": {"Vzz_1e21_V_per_m2": 10.2, "asymmetry": 0.96}, "As": {"Vzz_1e21_V_per_m2": -18.3, "asymmetry": 0.83, "Vzz_axis": "at 45° to its shortest bond (to Fe)", "isotope": "75As", "quadrupole_coupling_size_MHz": 137, "highest_NQR_line_MHz": 76.0}, "P": {"Vzz_1e21_V_per_m2": -8.4, "asymmetry": 0.36}}}, "structure": {"cell": {"a": 2.796, "b": 5.808, "c": 5.088}, "sites": [["Fe", "2a", 0, 0.2355, 0], ["As", "2a", 0, 0.6192, 0.1627], ["P", "2a", 0, 0.8879, 0.8124]], "relaxed_in": "r²SCAN", "starting_structure": "a calculated one from the Open Quantum Materials Database"}, "ground_state": {"method": "r²SCAN", "program": "dft", "energy_above_hull_meV_per_atom": 31, "magnetic_order": "none"}, "notes_on_the_results": {"notes": ["By Löwdin's projections, As's p orbital along the axis of Vzz holds 1.32 electrons, and the two across it 1.05 each on average. These counts move charge from anions to cations, so they compare only between sites with like neighbours, and to about 0.03 electron. In our tests such counts followed large changes of a gradient, but not always those of about 10%.", "Where the asymmetry is near 1, Vzz's sign and axis say little.", "The remaining notes are on the crystal's structure and ground state.", "In r²SCAN, a gap as narrow as this crystal's is often half the real one, or less."]}, "run_times": {"this_property": ["r²SCAN single point with electric field gradients (6 atoms, 480 k-points): 20 s on 4 vCPUs (AMD EPYC).", "r²SCAN single point (6 atoms, 480 k-points): 17 s on 4 vCPUs (AMD EPYC).", "Together these used 2.5 vCPU-minutes."]}}